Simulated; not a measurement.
{"formula": "BaLaCuTe3", "space_group": "Cmcm", "property": "band gap", "method": {"name": "HSE06, without phonons or spin–orbit coupling, but for the values that name the coupling", "program": "dft", "known_error": "In our tests on 80 compounds of Cu or Ag, HSE06 missed the measured gap by 0.35 eV on average, and was usually too narrow."}, "notes": ["The change that spin–orbit coupling makes to the gap is from HSE06 made self-consistent with it.", "Coordinates of k are in the reciprocal axes of the conventional cell.", "The remaining notes are on the crystal's structure and ground state.", "A measured crystal that otherwise matches it is reported with a distortion to a lower symmetry, which the calculated one lacks."], "structure": {"cell": {"a": 4.524, "b": 14.792, "c": 11.868}, "sites": [["Ba", "4c", 0, 0.2527, 0.25], ["La", "4a", 0, 0, 0], ["Cu", "4c", 0, 0.5336, 0.25], ["Te", "4c", 0, 0.9303, 0.25], ["Te", "8f", 0, 0.3582, 0.5721]], "relaxed_in": "r²SCAN+rVV10", "starting_structure": "a calculated one from the Open Quantum Materials Database"}, "values": {"band_gap_eV": 1.36, "gap_type": "indirect", "valence_top_at": "Γ", "conduction_bottom_at": "zone-boundary point k = (0, 1, 0)", "least_direct_gap_eV": 1.65, "least_direct_gap_at": "zone-boundary point k = (0, 1, 0)", "band_gap_with_spin_orbit_eV": 1.11, "least_direct_gap_with_spin_orbit_eV": 1.48}, "ground_state": {"method": "r²SCAN+rVV10", "program": "dft", "energy_above_hull_meV_per_atom": 0, "band_gap_eV": 1.0, "band_gap_with_spin_orbit_eV": 0.83, "magnetic_order": "none"}, "run_times": {"this_property": ["HSE06 single point with band energies (12 atoms, 48 k-points, bands at 1 k-point): 37 s on 32 vCPUs (AMD EPYC).", "HSE06 single point (12 atoms, 48 k-points): 2.1 min on 32 vCPUs (AMD EPYC).", "HSE06 single point (12 atoms, 12 k-points): 19 s on 16 vCPUs (AMD EPYC).", "HSE06+SOC single point (12 atoms, 12 k-points): 69 s on 16 vCPUs (AMD EPYC).", "Together these used 1.8 vCPU-hours."]}}